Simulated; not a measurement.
{"formula": "Ba3AlS4Cl", "space_group": "Pnma", "property": "refractive index and optical absorption", "method": {"name": "r²SCAN+rVV10 by independent particles, moved to HSE06's gap, without excitons, local fields, phonons or spin–orbit coupling", "program": "dft", "known_error": "In our tests on 54 crystals with direct gaps over 1.2 eV, it missed the refractive index measured below the gap by 3% on average, while Abbe numbers were about a quarter too high, and absorption near the edge was often only half the measured."}, "notes": ["The remaining notes are on the crystal's structure and ground state.", "The gap in r²SCAN+rVV10 is typically 20 to 30% too narrow, by our tests."], "values": {"refractive_index_at_long_wavelengths": 2.09, "electronic_permittivity": 4.38, "refractive_index_at_589_nm": 2.16, "refractive_index_at_589_nm_by_polarisation": {"along a": 2.16, "along b": 2.18, "along c": 2.14}, "birefringence_at_long_wavelengths": 0.036, "birefringence_at_589_nm": 0.04, "abbe_number": 23, "onset_of_direct_absorption_at_1_per_μm_eV": 4.65, "onset_above_band_gap_eV": 0.42, "onset_of_direct_absorption_at_10_per_μm_eV": 4.94, "direct_absorption_at_589_nm_per_μm": 0, "efficiency_of_an_ideal_solar_cell_0.5_μm_thick_by_direct_absorption_percent": 0.0}, "structure": {"cell": {"a": 12.223, "b": 9.564, "c": 8.426}, "sites": [["Ba", "4c", 0.0207, 0.25, 0.0888], ["Ba", "8d", 0.1677, 0.0209, 0.5865], ["Al", "4c", 0.3945, 0.25, 0.8112], ["S", "4c", 0.2151, 0.25, 0.8644], ["S", "4c", 0.4925, 0.25, 0.0349], ["S", "8d", 0.0723, 0.5503, 0.1884], ["Cl", "4c", 0.2687, 0.25, 0.3318]], "relaxed_in": "r²SCAN+rVV10", "starting_structure": "a measured one from the Crystallography Open Database"}, "ground_state": {"method": "r²SCAN+rVV10", "program": "dft", "energy_above_hull_meV_per_atom": 0, "magnetic_order": "none"}, "notes_on_the_results": {"notes": ["Every transition is moved up by 0.64 eV, which makes the least direct gap 4.37 eV, as in HSE06. The band gap in HSE06 is 4.23 eV, and without phonons nothing is absorbed between the two.", "The transition across r²SCAN+rVV10's least direct gap, at Γ, is forbidden or nearly so: its Kane energy 2|p|²/m is under 0.01 eV. The first transition at that point whose mean Kane energy is 1 eV or more lies 0.47 eV higher.", "Some polarisation reaches 1 per μm at 4.60 eV, and at 4.69 eV all of them do, a spread of 0.09 eV. By axis, it is first reached at 4.69 eV along a, 4.61 eV along b and 4.60 eV along c.", "Up to 11 eV, the mean ε₂, smoothed, has a peak of 7.5 at 7.1 eV.", "The onsets share the error of HSE06's gap. In our tests on crystals other than halides to which it gave 4 to 6 eV, HSE06 missed 14 measured band gaps by 0.4 eV on average, nearly always too narrow, and 28 edges of absorption by as much, either way."]}, "run_times": {"this_property": ["HSE06 single point with band energies (36 atoms, 8 k-points, bands at 5 k-points): 57 s on 32 vCPUs (AMD EPYC).", "r²SCAN+rVV10 single point with independent-particle optics, 2 runs (36 atoms, 24 k-points): 42 s (1 k-point for the optics, 146 empty bands) and 22 min (235 empty bands) on 16 vCPUs (AMD EPYC).", "Together these used 6.6 vCPU-hours."]}}